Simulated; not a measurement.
{"formula": "Y2Pt3Zn", "space_group": "P6_3/mmc", "property": "Bader charges", "method": {"name": "r²SCAN, with Bader's analysis of the density", "program": "our DFT code", "known_error": "In our tests on over 100 crystals, our DFT code's and VASP's mean charges of an element differed by 0.01 e in the median, and by about 0.3 e at most, in perchlorates, where our DFT code's match a calculation with all the electrons."}, "notes": ["A Bader charge is not an oxidation state: in a salt it's usually smaller, and in an alloy it also counts how the atoms share the space.", "Our own script averages the atoms' charges, and gives any maximum of the density on a bond between two like atoms of a non-metal or metalloid to those atoms.", "Electrons between the atoms, as in an electride, count as an atom's unless the density has a maximum there.", "The values leave out spin–orbit coupling."], "structure": {"cell": {"a": 5.534, "c": 8.315}, "sites": [["Y", "4f", "1/3", "2/3", 0.0586], ["Pt", "6h", 0.8323, 0.6646, 0.25], ["Zn", "2a", 0, 0, 0]], "relaxed_in": "r²SCAN", "starting_structure": "a calculated one from the Alexandria database"}, "values": {"mean_charges_e": {"Y": 1.7, "Pt": -1.21, "Zn": 0.22}, "mean_basin_volumes_Å3": {"Y": 14.8, "Pt": 22.5, "Zn": 13.2}}, "ground_state": {"method": "r²SCAN", "program": "our DFT code", "energy_above_hull_meV_per_atom": 38, "magnetic_order": "none"}, "run_times": {"this_property": ["Our DFT code, r²SCAN single point with Bader charges (12 atoms, 486 k-points): 23 s on 4 vCPUs (AMD EPYC)."]}}